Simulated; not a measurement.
{"formula": "LaTe", "space_group": "Fm-3m", "property": "the elastic constants, and the bulk, shear and Young's moduli", "method": {"name": "small strains, starting from the crystal as relaxed in SCAN", "program": "VASP 6.6.1", "run_in": "SCAN", "as_run": ["VASP strained the relaxed crystal, in SCAN."], "in_general": "The cell is strained slightly along each independent direction, its atoms are relaxed, and the elastic constants are read from the stresses, in the ground state's own method and magnetic order. The moduli are Hill's means for a dense polycrystal at 0 K. They say how a perfect crystal gives at first, and nothing of when it yields or breaks. Our DFT code, VASP or ABINIT gives the forces and stresses, and our own scripts fit the constants to them. Outside our DFT code they also relax the atoms, and they correct VASP's stress for its cutoff."}, "notes": ["VASP strained the relaxed crystal, in SCAN."], "caution": "Some of these results are doubtful; see the notes after them.", "values": {"bulk_modulus_in_GPa": 58, "shear_modulus_in_GPa": 23, "Young's_modulus_in_GPa": 61}, "structure": {"cell": {"a": 6.481}, "sites": [["La", "4a", 0, 0, 0], ["Te", "4b", 0.5, 0.5, 0.5]], "relaxed_in": "SCAN", "starting_structure": "a measured one from the Crystallography Open Database"}, "notes_on_the_results": {"notes": ["Elastic constants in GPa (atoms relaxed under strains of about 2%): C₁₁ = 145, C₁₂ = 14.4, C₄₄ = 9.5.", "A polycrystal, by Hill's mean: bulk modulus 58.0 GPa, shear modulus 23.1 GPa, Young's modulus 61.1 GPa, Poisson's ratio 0.32. The crystal is so anisotropic that the mean is only a rough guide, since Reuss's and Voigt's bounds put the shear modulus between 14.4 and 31.8 GPa."]}, "run_times": {"this_calculation": ["The learned potential PET-OMat, finite-difference Hessian to precondition DFT's relaxation, 2 runs (2 atoms): 1 s each on 4 vCPUs (AMD EPYC).", "VASP, SCAN relaxation in a fixed cell for the elastic constants, 2 runs (2 atoms, 18×18×18 k-mesh, 1 step): 2.2 to 2.7 min each on 16 vCPUs.", "Together these used 79 vCPU-minutes."]}}